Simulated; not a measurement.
{"formula": "Cu2ZnAlS4", "space_group": "I-42m", "property": "magnetic ground state among collinear orders", "method": {"name": "r²SCAN", "program": "dft", "known_error": "On metals with no moment on V to Ni or in an f shell in our tests, it told rightly whether a magnet has a net moment or is an antiferromagnet in 4 of 7, gave moments to 7 of 18 that have no magnetic order, and made weak magnets' moments several times too large. Its competing phases and elements may have used one too. Put on one zero, their energies agreed within 0.13 meV per atom in nine of ten, but about one magnetic run in fifty ended in another state."}, "notes": ["The moments are spins alone, and a site's is that within a sphere whose radius is about 0.4 of its atom's shortest bond."], "caution": "Some of these results are doubtful; see the notes after them.", "values": {"magnetic_order": "antiferromagnetic", "kind_of_order_is_decided_in_this_method": false, "net_moment_μB_per_formula_unit": 0.0, "site_moments_μB": {"Cu": [0.16, -0.16], "S": [0.04, -0.04]}, "list_of_orders": [{"order": "the ground state's order (spins opposed in all of the Cu–Cu pairs at 5.36 Å)", "energy_meV_per_magnetic_atom": -4.8}, {"order": "no moments", "energy_meV_per_magnetic_atom": 0}]}, "structure": {"cell": {"a": 5.24, "c": 10.766}, "sites": [["Cu", "4d", 0, 0.5, 0.25], ["Zn", "2a", 0, 0, 0], ["Al", "2b", 0, 0, 0.5], ["S", "8i", 0.2449, 0.2449, 0.3741]], "relaxed_in": "r²SCAN", "starting_structure": "a calculated one from the Alexandria database"}, "ground_state": {"method": "r²SCAN", "program": "dft", "energy_above_hull_meV_per_atom": 17}, "notes_on_the_results": {"notes": ["By their coarse meshes of k-points, the list's energies can be several meV off.", "The magnetic order is undecided, since the lowest states are too close to rank with confidence. The values are for one of them. Spins are parallel out to 5.24 Å, and opposed in all of the Cu–Cu pairs at 5.38 Å and in all at 6.53 Å. The spins form alternating (001) layers, 5.4 Å apart. Only some starts reach its moments, and DFT often gives such a metal moments that the real one lacks, so this one's may not be real.", "This is the lowest state found from nine collinear starts. The list's distances and energies, per Cu, are from rougher runs with fewer k-points, on the structure relaxed from parallel spins. With the two compared states relaxed and with the full k-points, this state lies 4.0 meV per Cu below the state without moments."]}}